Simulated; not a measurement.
{"formula": "Pd5Au4Zn", "space_group": "P4/mmm", "property": "Bader charges", "method": {"name": "r²SCAN, with Bader's analysis of the density", "program": "our DFT code", "known_error": "In our tests on over 100 crystals, our DFT code's and VASP's mean charges of an element differed by 0.01 e in the median, and by about 0.3 e at most, in perchlorates, where our DFT code's match a calculation with all the electrons."}, "notes": ["Sites are numbered by element in the order of the structure's list, and are given only where an element's atoms differ by 0.05 e or more.", "A Bader charge is not an oxidation state: in a salt it's usually smaller, and in an alloy it also counts how the atoms share the space.", "Our own script averages the atoms' charges, and gives any maximum of the density on a bond between two like atoms of a non-metal or metalloid to those atoms.", "Electrons between the atoms, as in an electride, count as an atom's unless the density has a maximum there.", "The values leave out spin–orbit coupling."], "values": {"mean_charges_e": {"Pd": -0.03, "Au": -0.09, "Zn": 0.52}, "charges_of_unlike_sites_e": {"Pd1": 0.08, "Pd2": 0.07, "Pd3": -0.19}, "mean_basin_volumes_Å3": {"Pd": 15.4, "Au": 17.4, "Zn": 10.6}}, "structure": {"cell": {"a": 2.9, "c": 18.695}, "sites": [["Pd", "1a", 0, 0, 0], ["Pd", "2g", 0, 0, 0.2071], ["Pd", "2g", 0, 0, 0.4159], ["Au", "2h", 0.5, 0.5, 0.1035], ["Au", "2h", 0.5, 0.5, 0.31], ["Zn", "1d", 0.5, 0.5, 0.5]], "relaxed_in": "r²SCAN", "starting_structure": "a calculated one from the Alexandria database"}, "ground_state": {"method": "r²SCAN", "program": "our DFT code", "energy_above_hull_meV_per_atom": 9, "magnetic_order": "none"}, "run_times": {"this_property": ["Our DFT code, r²SCAN single point with Bader charges (10 atoms, 576 k-points): 50 s on 4 vCPUs (Intel Xeon)."]}}